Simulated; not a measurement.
{"formula": "C4H6BCrF5N2", "space_group": "C2/c", "property": "electronic permittivity and Born charges", "method": {"name": "HSE06 perturbation theory, with the ions held, on the structure from r²SCAN+rVV10, in its magnetic order", "program": "dft", "known_error": "In our tests of HSE06 on 15 magnetic insulators, beside four in which it gave no value or didn't finish, the electronic permittivity was typically 6% from the measured one, and no crystal's mean error was much over 10%, except in two compounds of Eu, whose values were 20 and 51% too high, but no tested crystal was molecular or hydrogen-bonded or was made of layers or chains."}, "notes": ["The indices and the reflectance, at normal incidence, hold well below the gap and above the vibrations, and the polarisability is by Clausius and Mossotti's relation. A single permittivity is a mean over directions, and the single index and the reflectance follow from the mean electronic permittivity. The principal indices are listed lowest first, and the birefringence is their spread.", "Tensors have x along a and y in the plane of a and b, and a Born tensor is that of the atom at its site's listed position, with a row for each direction of the field. An element's sites are numbered in the structure's order.", "The structure's stability wasn't tested in HSE06.", "The remaining notes are on the crystal's structure and ground state.", "Without a U, the gap in r²SCAN+rVV10 of a compound with moments on an open d shell can be several times too narrow.", "r²SCAN+rVV10 can choose the wrong magnetic order, or give one to a crystal that really has none."], "values": {"electronic_permittivity": 2.2, "refractive_index": 1.48, "principal_refractive_indices": [1.416, 1.445, 1.587], "birefringence": 0.171, "reflectance_below_the_gap": 0.038, "electronic_polarisability_Å3_per_formula_unit": 13.9, "electronic_permittivity_tensor": [[2.4, 0, 0.22], [0, 2.09, 0], [0.22, 0, 2.13]], "born_charges_e": [{"site": "Cr", "mean": 2.03, "tensor": [[1.64, 0.14, 0.18], [0.11, 1.92, -0.05], [0.12, -0.17, 2.55]]}, {"site": "B", "mean": 2.38, "tensor": [[2.43, 0, -0.24], [0, 2.37, 0], [0.06, 0, 2.35]]}, {"site": "C1", "mean": -0.15, "tensor": [[-0.21, -0.13, -0.14], [-0.11, -0.1, -0.07], [-0.09, -0.07, -0.13]]}, {"site": "C2", "mean": 0.53, "tensor": [[0.64, 0.3, 0.31], [0.26, 0.46, 0.2], [0.24, 0.2, 0.5]]}, {"site": "N", "mean": -0.6, "tensor": [[-0.71, -0.23, -0.25], [-0.21, -0.55, -0.17], [-0.19, -0.16, -0.54]]}, {"site": "H1", "mean": 0.15, "tensor": [[0.15, -0.01, -0.04], [0, 0.17, -0.05], [0, -0.03, 0.13]]}, {"site": "H2", "mean": 0.15, "tensor": [[0.14, -0.06, -0.01], [-0.04, 0.15, 0.05], [-0.01, 0.02, 0.14]]}, {"site": "H3", "mean": 0.12, "tensor": [[0.07, 0.04, -0.03], [0.03, 0.13, -0.02], [-0.04, -0.02, 0.15]]}, {"site": "F1", "mean": -1.08, "tensor": [[-0.65, 0, 0], [0, -0.78, 0], [-0.02, 0, -1.82]]}, {"site": "F2", "mean": -0.97, "tensor": [[-0.74, 0.05, -0.11], [0.12, -1.11, 0.36], [-0.19, 0.38, -1.05]]}, {"site": "F3", "mean": -0.9, "tensor": [[-1.05, -0.35, 0.29], [-0.33, -0.91, 0.19], [0.2, 0.11, -0.74]]}]}, "structure": {"cell": {"a": 11.542, "b": 9.941, "c": 7.103, "beta": 91.32}, "sites": [["Cr", "4a", 0, 0, 0], ["B", "4e", 0, 0.3082, 0.25], ["C", "8f", 0.1668, 0.3239, 0.7541], ["C", "8f", 0.2423, 0.1089, 0.1421], ["N", "8f", 0.1666, 0.0581, 0.061], ["H", "8f", 0.0928, 0.3092, 0.8444], ["H", "8f", 0.141, 0.3844, 0.6323], ["H", "8f", 0.1985, 0.2261, 0.7082], ["F", "4e", 0, 0.9201, 0.25], ["F", "8f", 0.0503, 0.2247, 0.3918], ["F", "8f", 0.0865, 0.3867, 0.1732]], "relaxed_in": "r²SCAN+rVV10", "starting_structure": "a calculated one from the Open Quantum Materials Database"}, "ground_state": {"method": "r²SCAN+rVV10", "program": "dft", "energy_above_hull_meV_per_atom": 231, "magnetic_order": "antiferromagnetic"}, "run_times": {"this_property": ["HSE06 single point (38 atoms, 18 k-points, spin-polarised): 61 s on 16 vCPUs (AMD EPYC).", "HSE06 DFPT permittivity and Born charges with their ground state (38 atoms, 18 k-points, further k-points of its own for the field's response, spin-polarised): 6.3 min on 32 vCPUs (AMD EPYC).", "Together these used 3.6 vCPU-hours."]}}